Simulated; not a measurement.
{"formula": "Co", "space_group": "P6_3/mmc", "property": "the elastic constants, and the bulk, shear and Young's moduli", "method": {"name": "small strains, starting from the crystal as relaxed in optB86b-vdW", "program": "VASP 6.6.1", "run_in": "optB86b-vdW", "as_run": ["VASP strained the relaxed crystal, in optB86b-vdW."], "in_general": "The cell is strained slightly along each independent direction, its atoms are relaxed, and the elastic constants are read from the stresses, in the ground state's own method and magnetic order. The moduli are Hill's means for a dense polycrystal at 0 K. They say how a perfect crystal gives at first, and nothing of when it yields or breaks. Our DFT code, VASP or ABINIT gives the forces and stresses, and our own scripts fit the constants to them. Outside our DFT code they also relax the atoms, and they correct VASP's stress for its cutoff."}, "notes": ["VASP strained the relaxed crystal, in optB86b-vdW."], "structure": {"cell": {"a": 2.473, "c": 3.995}, "sites": [["Co", "2c", "1/3", "2/3", 0.25]], "relaxed_in": "optB86b-vdW", "starting_structure": "a measured one from the Crystallography Open Database"}, "values": {"bulk_modulus_in_GPa": 232, "shear_modulus_in_GPa": 114, "Young's_modulus_in_GPa": 294}, "notes_on_the_results": {"notes": ["Elastic constants in GPa (atoms relaxed under strains of about 2%, x along a and y in the plane of a and b): C₁₁ = 392, C₁₂ = 183, C₁₃ = 125, C₃₃ = 441, C₄₄ = 105.", "A polycrystal, by Hill's mean: bulk modulus 232 GPa, shear modulus 114 GPa, Young's modulus 294 GPa, Poisson's ratio 0.29."]}, "run_times": {"this_calculation": ["The learned potential PET-OMat, finite-difference Hessian to precondition DFT's relaxation, 5 runs (2 atoms): 1 to 7 s each on 4 vCPUs (AMD EPYC), summing to 16 s.", "VASP, optB86b-vdW relaxation in a fixed cell for the elastic constants, 5 runs (2 atoms, 22,869 k-points, spin-polarised): from 2.4 min (1 step) to 65 min (3 steps) on 16 vCPUs, summing to 2.1 h.", "Together these used 34 vCPU-hours."]}}